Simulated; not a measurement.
{"formula": "Cs2MnSe2", "space_group": "Ibam", "property": "Bader charges", "method": {"name": "r²SCAN+rVV10, with Bader's analysis of the density", "program": "our DFT code", "known_error": "In our tests on over 100 crystals, our DFT code's and VASP's mean charges of an element differed by 0.01 e in the median, and by about 0.3 e at most, in perchlorates, where our DFT code's match a calculation with all the electrons."}, "notes": ["A Bader charge is not an oxidation state: in a salt it's usually smaller, and in an alloy it also counts how the atoms share the space.", "Our own script averages the atoms' charges, and gives any maximum of the density on a bond between two like atoms of a non-metal or metalloid to those atoms.", "The remaining notes are on the crystal's structure and ground state.", "Without a U, the gap in r²SCAN+rVV10 of a compound with moments on an open d shell can be several times too narrow.", "r²SCAN+rVV10 can choose the wrong magnetic order, or give one to a crystal that really has none."], "values": {"mean_charges_e": {"Cs": 0.77, "Mn": 1.04, "Se": -1.28}, "mean_basin_volumes_Å3": {"Cs": 40.0, "Mn": 14.2, "Se": 41.6}}, "structure": {"cell": {"a": 7.535, "b": 14.323, "c": 6.596}, "sites": [["Cs", "8j", 0.1612, 0.3512, 0], ["Mn", "4a", 0, 0, 0.25], ["Se", "8j", 0.1796, 0.0972, 0]], "relaxed_in": "r²SCAN+rVV10", "starting_structure": "a measured one from the Crystallography Open Database"}, "ground_state": {"method": "r²SCAN+rVV10", "program": "our DFT code", "energy_above_hull_meV_per_atom": 0, "magnetic_order": "antiferromagnetic"}, "run_times": {"this_property": ["Our DFT code, r²SCAN+rVV10 single point with Bader charges (10 atoms, 120 k-points, spin-polarised): 45 s on 16 vCPUs (AMD EPYC)."]}}